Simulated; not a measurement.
{"material": "amorphous SiO₂/largely crystalline HfO₂ with an oxide layer of 75% Pr and 25% Sr", "family": "dipole layers between amorphous silica and largely crystalline hafnia", "design": {"dopant": "Sr", "codopant": "Pr", "share": 75}, "added_cations_1e14_per_cm2": {"Pr": 5.44, "Sr": 1.81}, "method": "Learned potentials made this structure. NEP89 quenched the two films, and PET-MAD relaxed them, and then, with every mass set to 25 u, melted the middle of the stack at 5000 K, held it at 3200 K for 4.5 ps, cooled it to 1400 K in 9 ps and then to 100 K, and relaxed it. r²SCAN in our DFT code at 500 eV (PAW, Γ point, dipole correction) then relaxed it for up to 12 steps, towards 0.12 eV/Å. Atoms tagged 0 stayed where the potentials put them, and those tagged 2 moved as one body. The undoped stacks' and crystalline oxides' values were calculated beforehand in our DFT code, with the same PAW files. A threshold shift is the vacuum step of a blank, which is the same stack with a layer of HfO₂, less this stack's. The learned potential is poor for open 4f shells, so it melted La in place of Pr, and only the DFT relaxation tells the two apart. There Pr is trivalent, with its 4f electrons held in the core, so their levels are left out of the gap.", "check_against_measurements": "This method missed its check: for six elements, differences between mean shifts were 0.32 V off, where 0.25 was allowed and predicting no change gives 0.44. That supports a large change's direction, and not its size. The other quantities are unchecked. No measured shift was compared for Pr. Measured with Sr alone, in other stacks: the most negative of five caps of unknown dose (Kirsch et al., Applied Physics Letters, 2008), whose shifts were 0.25 to 0.6 V in size (Sivasubramani et al., VLSI Symposium 2007).", "limits": "There is no silicon channel, gate metal or fixed charge, and the layer was put at the interface by hand. The potentials have no explicit long-range electrostatics. PET-MAD's energies favour large dipoles more than r²SCAN's do, so it probably exaggerates differences between layers. The slab's free faces can set its gap. The melt's height is fixed by an assumed volume for each oxide, which the added thickness mostly repeats.", "note": "This is one small glass. Its step scatters from glass to glass by 0.6 to 1.2 V, depending on the layer, so only the mean of many is a prediction. A state's shares are as our DFT code divides it among the atoms, and another division would give other shares.", "caution": "Some of these results are doubtful; see the notes after them.", "zero_of_the_shifts": "The blank only adds HfO₂ to HfO₂, which should shift nothing, yet its vacuum step lies 0.26 ± 0.05 V from that of the stack with no layer, for an unknown cause. So the zero of these shifts is unsure by about that much, and those from the blank were mostly more negative than the measured ones.", "threshold_shift_of_all_cells_V": {"mean": -0.801, "standard_error": 0.067, "cells": 128, "mean_from_the_stack_with_no_layer": -0.536}, "r2SCAN": {"vacuum_step_hafnia_less_silica_eV": -1.413, "slab_gap_eV": 4.149, "highest_filled_state_shares": {"Si": 0.02, "O": 0.96, "Hf": 0.0, "Pr": 0.01, "Sr": 0.01}, "lowest_empty_state_shares": {"Si": 0.0, "O": 0.38, "Hf": 0.62, "Pr": 0.0, "Sr": 0.0}, "threshold_shift_V": -0.371, "largest_force_left_eV_per_angstrom": 0.107, "dopants": {"Pr": {"effective_coordination_number": 5.84, "oxygen_bond_angstrom": 2.443, "share_of_its_oxygens_on_Si": 0.59, "share_of_its_oxygens_on_Hf": 0.48}, "Sr": {"effective_coordination_number": 4.86, "oxygen_bond_angstrom": 2.531, "share_of_its_oxygens_on_Si": 0.6, "share_of_its_oxygens_on_Hf": 0.4}}, "Si_O_Si_bridges": 41, "oxygens_on_one_Si": 15, "O_O_bonds": 0}, "structure_from_the_learned_potentials": {"cell_angstrom": [10.5, 10.5, 30.0], "elements": "Si Si Si O O Si O Si O O O O O Si O Si O Si O O O Si O O Si O O O O O Si Si Si O Si Si O Si O O O O Si O Si O O O O O Si Si O O O Si Si O O O Si O O Si O O O O O O O O O O Hf O Hf Hf Hf O O Hf O O O O O O Hf Hf O Hf Hf O O Hf Hf O O Hf Hf Hf O O O Hf O Hf O Hf Hf O O O O O Hf O O Hf O O O O O O O O O O Hf O O O O O Hf O O Hf O O O Hf O Pr O O O O O Pr Sr O Pr O O Pr Pr Sr O O Pr", "tags": "0111111110000101010111011111001000110011111001111100000000010000100101112111222211211221122121221212212121112212111211221111212112112221212222211111111111111111111", "positions_angstrom": [[6.223, 4.49, 6.796], [5.321, 4.517, 9.467], [9.313, 1.974, 10.881], [4.645, 8.325, 15.036], [2.284, 2.062, 11.232], [2.56, 5.407, 9.992], [1.141, 4.943, 9.366], [1.362, 4.808, 15.271], [1.524, 8.619, 14.22], [4.187, 0.811, 6.146], [7.568, 8.087, 6.248], [6.368, 3.982, 8.324], [7.666, 4.291, 6.048], [4.869, 9.729, 14.292], [9.73, 7.758, 7.729], [1.487, 0.695, 11.546], [4.166, 2.169, 8.34], [9.495, 9.566, 16.24], [9.373, 4.705, 7.983], [0.029, 0.894, 10.851], [5.407, 0.588, 14.948], [2.138, 10.126, 14.104], [4.89, 8.663, 6.601], [0.288, 4.876, 14.025], [6.438, 8.967, 11.754], [6.07, 5.733, 10.282], [7.455, 7.749, 11.286], [6.974, 10.331, 11.065], [3.679, 10.112, 8.439], [10.27, 10.38, 7.456], [7.48, 0.158, 9.519], [9.988, 9.17, 8.47], [6.169, 7.696, 7.056], [6.127, 0.39, 8.621], [6.286, 7.295, 10.167], [3.797, 2.745, 11.339], [9.416, 6.224, 5.699], [9.2, 7.764, 6.194], [9.777, 3.446, 10.388], [3.006, 4.482, 11.279], [7.415, 2.933, 14.68], [0.272, 7.875, 11.523], [1.436, 8.367, 10.533], [8.571, 9.499, 9.147], [10.389, 3.931, 8.995], [2.444, 7.036, 10.316], [8.239, 1.558, 9.727], [3.6, 10.058, 13.331], [3.874, 5.144, 8.983], [6.194, 9.404, 13.264], [9.216, 4.729, 6.353], [3.746, 9.859, 6.819], [6.428, 7.874, 8.68], [5.076, 3.48, 6.191], [2.205, 9.547, 6.279], [0.645, 10.102, 6.123], [0.906, 2.618, 6.454], [0.977, 9.071, 9.09], [0.717, 1.18, 5.651], [5.172, 3.416, 10.606], [3.995, 2.358, 6.72], [5.842, 6.102, 6.758], [2.51, 2.918, 6.328], [4.596, 0.791, 9.102], [4.477, 1.136, 10.68], [0.59, 2.769, 8.074], [10.373, 3.712, 5.777], [2.112, 9.743, 11.172], [10.183, 8.895, 5.428], [5.177, 8.249, 10.973], [1.228, 0.676, 13.195], [4.369, 2.812, 12.877], [9.724, 4.678, 22.75], [2.892, 4.512, 14.882], [7.98, 5.134, 18.953], [4.355, 8.496, 20.582], [0.975, 0.543, 23.043], [6.224, 8.451, 24.14], [2.72, 3.205, 24.142], [6.224, 9.925, 22.751], [4.361, 3.291, 20.594], [9.908, 2.144, 20.448], [6.223, 1.953, 22.557], [0.989, 0.741, 20.883], [1.005, 6.028, 20.849], [4.472, 1.908, 24.515], [0.973, 1.913, 24.515], [9.075, 8.285, 15.298], [6.044, 2.104, 20.47], [9.723, 3.207, 24.142], [2.725, 9.928, 22.756], [9.891, 7.332, 20.49], [6.22, 3.203, 24.142], [6.116, 5.874, 14.951], [0.974, 7.161, 24.516], [9.726, 8.456, 24.144], [4.438, 9.917, 19.146], [2.724, 1.955, 22.557], [9.668, 0.44, 15.402], [4.473, 0.541, 23.042], [4.471, 5.79, 23.035], [7.965, 10.385, 19.028], [6.226, 7.201, 22.553], [4.482, 5.962, 20.856], [7.969, 1.908, 24.513], [0.864, 9.938, 19.191], [6.147, 6.299, 18.663], [2.719, 2.123, 20.307], [7.974, 7.158, 24.509], [0.973, 5.794, 23.039], [6.048, 7.302, 20.458], [0.969, 4.355, 24.569], [7.938, 6.296, 20.826], [2.931, 3.35, 18.561], [0.296, 9.29, 17.241], [4.472, 4.349, 24.563], [6.626, 4.286, 15.905], [1.075, 3.254, 20.403], [9.729, 1.957, 22.558], [2.724, 8.454, 24.142], [2.549, 8.703, 18.772], [6.526, 3.817, 19.544], [6.064, 0.893, 18.85], [7.956, 1.141, 20.811], [7.972, 4.351, 24.564], [4.862, 8.919, 17.514], [9.726, 9.928, 22.755], [4.459, 0.76, 20.909], [9.244, 3.682, 19.388], [6.222, 4.675, 22.75], [2.699, 7.27, 20.348], [2.73, 0.666, 18.857], [4.475, 7.156, 24.509], [2.722, 7.205, 22.555], [9.734, 7.207, 22.556], [2.98, 6.032, 18.728], [7.972, 5.79, 23.038], [9.374, 9.117, 19.74], [2.72, 4.677, 22.754], [7.973, 0.54, 23.042], [4.476, 9.598, 24.567], [7.972, 9.6, 24.568], [0.976, 9.603, 24.572], [4.508, 4.616, 18.998], [6.676, 8.977, 19.632], [6.35, 1.653, 13.032], [0.862, 3.526, 16.206], [1.062, 8.522, 20.657], [8.099, 9.695, 17.151], [2.439, 0.104, 15.601], [9.651, 6.352, 18.786], [9.826, 2.443, 14.507], [4.281, 5.404, 13.274], [9.836, 0.955, 18.833], [6.548, 7.806, 16.492], [8.076, 4.979, 16.97], [5.127, 3.923, 17.132], [0.923, 4.7, 18.457], [2.568, 8.182, 16.514], [3.311, 2.31, 16.306], [1.241, 6.209, 16.112], [8.696, 2.055, 12.359], [10.314, 7.219, 13.652]]}, "structure_after_r2SCAN": {"cell_angstrom": [10.5, 10.5, 30.0], "elements": "Si Si Si O O Si O Si O O O O O Si O Si O Si O O O Si O O Si O O O O O Si Si Si O Si Si O Si O O O O Si O Si O O O O O Si Si O O O Si Si O O O Si O O Si O O O O O O O O O O Hf O Hf Hf Hf O O Hf O O O O O O Hf Hf O Hf Hf O O Hf Hf O O Hf Hf Hf O O O Hf O Hf O Hf Hf O O O O O Hf O O Hf O O O O O O O O O O Hf O O O O O Hf O O Hf O O O Hf O Pr O O O O O Pr Sr O Pr O O Pr Pr Sr O O Pr", "tags": "0111111110000101010111011111001000110011111001111100000000010000100101112111222211211221122121221212212121112212111211221111212112112221212222211111111111111111111", "positions_angstrom": [[6.223, 4.49, 6.796], [5.303, 4.506, 9.456], [9.287, 1.971, 10.859], [4.57, 8.203, 14.934], [2.28, 1.991, 11.251], [2.548, 5.385, 9.962], [1.124, 4.958, 9.336], [1.204, 4.652, 15.137], [1.433, 8.469, 14.128], [4.187, 0.811, 6.146], [7.568, 8.087, 6.248], [6.368, 3.982, 8.324], [7.666, 4.291, 6.048], [4.767, 9.653, 14.266], [9.73, 7.758, 7.729], [1.441, 0.649, 11.555], [4.166, 2.169, 8.34], [9.302, 9.351, 16.067], [9.373, 4.705, 7.983], [-0.007, 0.883, 10.854], [5.255, 0.524, 14.936], [2.037, 9.979, 14.059], [4.89, 8.663, 6.601], [0.156, 4.703, 13.872], [6.4, 8.965, 11.731], [6.037, 5.729, 10.272], [7.421, 7.742, 11.292], [6.97, 10.329, 11.059], [3.679, 10.112, 8.439], [10.27, 10.38, 7.456], [7.481, 0.159, 9.511], [9.988, 9.17, 8.47], [6.169, 7.696, 7.056], [6.127, 0.39, 8.621], [6.263, 7.287, 10.162], [3.78, 2.706, 11.326], [9.416, 6.224, 5.699], [9.2, 7.764, 6.194], [9.781, 3.443, 10.388], [2.956, 4.417, 11.228], [7.371, 2.779, 14.669], [0.214, 7.77, 11.436], [1.403, 8.316, 10.521], [8.571, 9.499, 9.147], [10.389, 3.931, 8.995], [2.448, 7.008, 10.308], [8.237, 1.562, 9.683], [3.502, 9.951, 13.296], [3.86, 5.127, 8.955], [6.116, 9.415, 13.231], [9.216, 4.729, 6.353], [3.746, 9.859, 6.819], [6.428, 7.874, 8.68], [5.076, 3.48, 6.191], [2.205, 9.547, 6.279], [0.645, 10.102, 6.123], [0.906, 2.618, 6.454], [0.977, 9.071, 9.09], [0.717, 1.18, 5.651], [5.138, 3.396, 10.577], [3.995, 2.358, 6.72], [5.842, 6.102, 6.758], [2.51, 2.918, 6.328], [4.596, 0.791, 9.102], [4.482, 1.114, 10.683], [0.59, 2.769, 8.074], [10.373, 3.712, 5.777], [2.042, 9.687, 11.196], [10.183, 8.895, 5.428], [5.15, 8.264, 10.927], [1.159, 0.604, 13.204], [4.368, 2.791, 12.854], [9.506, 4.623, 22.541], [2.733, 4.316, 14.789], [7.79, 5.079, 18.794], [4.141, 8.434, 20.41], [0.757, 0.488, 22.834], [6.006, 8.396, 23.931], [2.502, 3.15, 23.934], [6.006, 9.87, 22.542], [4.164, 3.223, 20.407], [9.691, 2.068, 20.216], [6.005, 1.898, 22.349], [0.761, 0.678, 20.668], [0.802, 5.968, 20.639], [4.254, 1.853, 24.306], [0.755, 1.858, 24.307], [8.863, 8.059, 15.15], [5.84, 2.029, 20.258], [9.505, 3.152, 23.934], [2.507, 9.873, 22.548], [9.681, 7.283, 20.288], [6.002, 3.148, 23.933], [5.926, 5.711, 14.766], [0.755, 7.106, 24.307], [9.508, 8.401, 23.936], [4.241, 9.84, 18.95], [2.506, 1.9, 22.348], [9.485, 0.203, 15.221], [4.255, 0.486, 22.833], [4.253, 5.734, 22.827], [7.75, 10.31, 18.808], [6.008, 7.146, 22.344], [4.264, 5.899, 20.656], [7.751, 1.853, 24.305], [0.656, 9.868, 18.969], [5.945, 6.248, 18.494], [2.514, 2.065, 20.099], [7.756, 7.103, 24.3], [0.754, 5.739, 22.831], [5.831, 7.261, 20.265], [0.751, 4.3, 24.36], [7.731, 6.232, 20.63], [2.742, 3.314, 18.388], [0.097, 9.096, 17.076], [4.254, 4.294, 24.355], [6.451, 4.161, 15.758], [0.857, 3.181, 20.194], [9.511, 1.902, 22.35], [2.506, 8.398, 23.934], [2.364, 8.679, 18.605], [6.343, 3.761, 19.391], [5.859, 0.838, 18.621], [7.751, 1.085, 20.596], [7.754, 4.296, 24.356], [4.718, 8.727, 17.425], [9.508, 9.873, 22.547], [4.252, 0.696, 20.705], [9.058, 3.598, 19.103], [6.004, 4.62, 22.542], [2.493, 7.222, 20.145], [2.533, 0.63, 18.642], [4.257, 7.101, 24.3], [2.504, 7.15, 22.347], [9.516, 7.152, 22.348], [2.79, 6.013, 18.499], [7.754, 5.735, 22.829], [9.164, 9.066, 19.554], [2.502, 4.622, 22.545], [7.755, 0.484, 22.834], [4.257, 9.543, 24.358], [7.754, 9.545, 24.359], [0.758, 9.548, 24.364], [4.314, 4.563, 18.827], [6.481, 8.966, 19.552], [6.28, 1.538, 13.006], [0.644, 3.421, 16.108], [0.851, 8.462, 20.447], [7.907, 9.487, 16.986], [2.337, -0.113, 15.58], [9.461, 6.286, 18.6], [9.699, 2.276, 14.45], [4.08, 5.383, 13.222], [9.615, 0.88, 18.596], [6.451, 7.567, 16.348], [7.762, 5.116, 16.796], [4.964, 3.832, 16.99], [0.735, 4.646, 18.299], [2.462, 8.015, 16.402], [3.173, 2.151, 16.206], [1.082, 6.088, 15.914], [8.608, 2.037, 12.308], [10.228, 7.037, 13.564]]}, "notes_on_the_results": {"known_limit": "Where our DFT code holds a lanthanide's 4f shell in the core, it uses pslibrary's PAW files with an added f projector. That projector was set by agreement with VASP, so a repeat in VASP isn't wholly independent. "}, "run_times": ["melt and quench of 2 cells with the learned potential PET-MAD, 64 runs (163 atoms): 2,326 to 5,967 s each on 4 vCPUs (AMD EPYC, Intel Xeon).", "r²SCAN relaxation in our DFT code, 128 runs (163 atoms): 181 to 1,067 s each on 16 vCPUs (AMD EPYC, Intel Xeon).", "HSE06 single point in our DFT code, 4 runs (163 atoms): 485 to 1,467 s each on 16 vCPUs (AMD EPYC, Intel Xeon)."]}